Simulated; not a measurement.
{"material": "amorphous B₆₉Al₂₆Si₅ oxynitride with 18% N", "family": "silicate glasses and oxynitrides", "design": {"base": "B", "second": "Si", "second_percent": 5, "third": "Al", "third_percent": 26, "fourth": null, "fourth_percent": 0, "nitrogen": 18}, "nominal_atomic_percent": {"Al": 10.84, "B": 28.76, "N": 10.5, "O": 47.82, "Si": 2.08}, "method": "The learned potential PET-MAD-S 1.6 cooled 6 melts of about 101 atoms (starting temperature 3100 to 3600 K) at 87 to 99 K/ps, with its pressure corrected to DFT's, to 45% of their starting temperature, and then to 300 K in a few ps. r²SCAN+rVV10 then relaxed each glass's atoms and volume at 0 K. Springs kept the hot anions from pairing. So fast a quench leaves more disorder than a real glass has, and the composition may really crystallise or unmix. VASP then calculated the cells in r²SCAN+rVV10 at one k-point, without spin. A cell counts as relaxed if no force is over 0.15 eV/Å. A learned potential proposes how the ions follow a strain or a field, and directions in which it slides are pinned. That can leave one cell's modulus a fifth too high. The moduli are Voigt's averages, an upper bound. Neighbours are counted within 1.32 times the cation's usual distance to its three nearest anions, and their means are over the cations. The mean bond length averages each kind of bond's median. The formation energy is from the elements' crystals and molecules, whose runs had their own cutoff and k-meshes, with no correction. The electrons' responses are plain r²SCAN's. The spectrum is of independent electrons on a finer mesh, with the empty bands raised by HSE06's shift. Tauc's line is fitted where α is 30,000 to 200,000 per cm, and no gap is given where it ends well below the cells' lowest transitions. The index is at 633 nm, from ε∞ in a finite field, with that spectrum's dispersion.", "check_against_measurements": {"summary": "Against measurements on dense films and bulk glasses of oxides and oxynitrides, this method's mean error, and its root-mean-square error in a change, were: density 1% low and 5% (45 cases); Young's modulus 18% low and 21% (29 cases); index 1% high and 3% (34 cases); dielectric constant κ 3% low and 37% (76 cases); Tauc gap 13% low and 23% (31 cases, and 1 with no value). Over amorphous materials of all sorts, they were 1% high and 2% for 50 bond lengths, and 1% high and 13% for 53 coordination numbers. No formation energy or thermal conductivity was compared.", "properties": {"density": {"bar": "met", "least_change_taken_as_resolved": "12%"}, "Young's modulus": {"bar": "missed, with an error in a change of 21% (23% among films), against a bar of 11% and 64% for predicting no change", "least_change_taken_as_resolved": "26%"}, "refractive index": {"bar": "missed, with an error in a change of 4.1% among films, against a bar of 3.5% and 19% for predicting no change", "least_change_taken_as_resolved": "7%"}, "dielectric constant κ": {"bar": "missed, with an error in a change of 37% (45% among films), against a bar of 15% and 90% for predicting no change", "least_change_taken_as_resolved": "57%"}, "Tauc gap": {"bar": "missed, with an error in a change of 23%, against a bar of 9% and 39% for predicting no change", "least_change_taken_as_resolved": "26%"}, "mean bond length": {"bar": "missed, with an error in a change of 2.7% among films, against a bar of 2% and 22% for predicting no change", "least_change_taken_as_resolved": "4%"}, "mean coordination number": {"bar": "missed, with an error in a change of 13% (15% among films), against a bar of 10% and 69% for predicting no change", "least_change_taken_as_resolved": "17%"}}}, "density_g_per_cm3": {"mean": 2.186, "standard_error": 0.03, "cells": 6}, "youngs_modulus_gpa": {"mean": 65.849, "standard_error": 3.146, "cells": 6}, "refractive_index": {"mean": 1.58, "standard_error": 0.011, "cells": 4}, "static_dielectric_constant": {"mean": 4.837, "standard_error": 0.109, "cells": 4}, "tauc_gap_ev": {"mean": 5.936, "standard_error": 0.064, "cells": 4}, "mean_coordination": {"mean": 3.411, "standard_error": 0.018, "cells": 6}, "mean_bond_length_angstrom": {"mean": 1.543, "standard_error": 0.004, "cells": 6}, "formation_energy_ev_per_atom": {"mean": -2.358, "standard_error": 0.01, "cells": 6}, "reuss_lower_bound_on_youngs_modulus_gpa": 49.241, "neighbours": {"Al": {"N": {"number": 0.727, "median_distance_angstrom": 1.867}, "O": {"number": 3.636, "median_distance_angstrom": 1.785}}, "B": {"N": {"number": 0.799, "median_distance_angstrom": 1.444}, "O": {"number": 2.207, "median_distance_angstrom": 1.375}}, "N": {"Al": {"number": 0.75, "median_distance_angstrom": 1.867}, "B": {"number": 2.172, "median_distance_angstrom": 1.444}, "Si": {"number": 0.156, "median_distance_angstrom": 1.7}}, "O": {"Al": {"number": 0.828, "median_distance_angstrom": 1.785}, "B": {"number": 1.324, "median_distance_angstrom": 1.375}, "Si": {"number": 0.145, "median_distance_angstrom": 1.624}}, "Si": {"N": {"number": 0.769, "median_distance_angstrom": 1.7}, "O": {"number": 3.231, "median_distance_angstrom": 1.624}}}, "spectrum": {"note": "Near and below the gap it includes the defect states that so fast a quench leaves.", "photon_energy_ev": [4.9, 5.4, 5.9, 6.4, 6.9, 7.4, 7.9, 8.4, 8.9], "epsilon_2": [0.0, 0.001, 0.029, 0.099, 0.283, 0.604, 0.919, 1.28, 1.656]}, "notes_on_the_results": {"remarks": ["HSE06's highest filled and lowest empty levels at Γ, which may be a defect's, lie 5.42, 5.81, 5.54, 5.50 eV apart in the cells. It puts the six levels on each side of the gap 0.98 eV further apart, on average, than r²SCAN does.", "Tauc's line is fitted to the cells' mean r²SCAN spectrum of independent electrons, raised by that much, where α is 30,000 to 200,000 cm⁻¹. α first reaches 10,000 cm⁻¹ at 6.05 eV and 100,000 cm⁻¹ at 7.20 eV.", "The cells' own indices are 1.587, 1.549, 1.581, 1.604, and those cells' mean density is 2.185 g/cm³."]}, "run_times": ["melt and quench on the learned potential PET-MAD-S 1.6 (with VASP's single points, to correct its pressure), 6 runs (98 to 103 atoms): 8,010 to 8,315 s each on 4 vCPUs (AMD EPYC).", "r²SCAN+rVV10 relaxation in VASP, 6 runs (98 to 103 atoms): 315 to 520 s each on 16 vCPUs (AMD EPYC).", "r²SCAN response to a field in VASP, 4 runs (98 to 103 atoms): 901 to 1,214 s each on 16 vCPUs (AMD EPYC, Intel Xeon).", "r²SCAN+rVV10 force constants in VASP, 4 runs (98 to 103 atoms): 460 to 771 s each on 16 vCPUs (AMD EPYC).", "r²SCAN+rVV10 elastic constants in VASP, 6 runs (98 to 103 atoms): 624 to 1,373 s each on 16 vCPUs (AMD EPYC).", "HSE06 levels in VASP, 4 runs (98 to 103 atoms): 87 to 150 s each on 16 vCPUs (AMD EPYC, Intel Xeon).", "r²SCAN optical spectrum in VASP, 4 runs (98 to 103 atoms): 429 to 630 s each on 16 vCPUs (AMD EPYC).", "r²SCAN response to a field in VASP (again, by damped steps, as the Born charges had missed their sum rule) (101 atoms): 1,775 s on 16 vCPUs (AMD EPYC)."]}